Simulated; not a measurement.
{"step": "NHNH* → NHN* + H*", "face": "Ir(211)", "about": "Part of a network of reactions for the thermal atomic layer deposition of Ir on itself. The slab was cut from the crystal at rev-vdW-DF2's lattice (a = 3.859 Å), and is 8.5 Å thick, with its lowest 50% of atoms held. It has (111) terraces three atoms wide, between (100) steps. In rev-vdW-DF2's tests of this slab with Cl, CO and an adatom, a finer k-mesh than the energies' moved an energy of adsorption by up to 0.008 eV (0.4%), a wider cell (where the site was the same) by 0.009 eV (0.5%), and more held layers by 0.02 eV (1.2%), where the percentages are of those energies' mean size.", "method": "Plane-wave PAW DFT in our DFT code. rev-vdW-DF2 made the structures and vibrations, from starts that learned potentials proposed, and r²SCAN+rVV10, optB88-vdW and RPBE are single points on those structures. optB88-vdW is close kin to rev-vdW-DF2, so their agreement shows little, and RPBE has no dispersion, so it binds large fragments too weakly. A star marks what is adsorbed. Each fragment is alone in its cell on a clean face, where a film that grows is crowded and rough. Energies are electronic, with no zero-point energy unless they say so. The slab is Ir72, with its lowest 36 atoms held, in a cell of 1.09 nm² by 25 Å, with a dipole correction. Its k-mesh is 2×2 shifted for structures and 3×3 shifted for energies, which are extrapolated from a Gaussian smearing of 0.2 eV. Each energy had a search for lower electronic states. rev-vdW-DF2's also tested for a magnet, and the other methods have spin only where it found one. Wavenumbers are with the slab held still, so by the reduced mass the stretch of a bond to one of its atoms is too low, by up to about half where that atom is much the lighter. Reactants and products are each at their lowest found, and apart, from runs that aren't among those timed here. Free molecules and solids were relaxed in rev-vdW-DF2 too, in cells and meshes of their own, and each method has one cutoff for them and the slab. Atoms count as bonded within 1.22 times the sum of their covalent radii plus 0.1 Å, and hollows of different stacking aren't told apart.", "search": "The learned potential PET-MAD began 18 scans and 40 guesses with the bonds half made, and refined the lowest, which it also tried at 24 other places. Another learned potential climbed from 32 copies of the lowest tops. DFT tried 3 of the lowest paths, and a lower one may exist. Moves between sites and conformers are taken to be faster than the step. One calculator jumped between all these structures, which is the likely cause of any warning on its trajectory's energy.", "known_errors": ["Against 15 barriers of small molecules on Ru, Rh, Ir and NiAl, derived from measurements (three are those of functionals that match molecular beams, one of them RPBE), the mean absolute error was 0.41 eV (46% of the mean size) in rev-vdW-DF2, 0.50 (55%) in r²SCAN+rVV10, 0.35 (39%) in optB88-vdW and 0.16 (18%) in RPBE. On average rev-vdW-DF2 put the 7 from the gas 0.56 eV (77%) too low, the 5 splittings on the surface 0.29 eV (31%) too low and the 3 recombinations 0.28 eV (22%) too high. In rev-vdW-DF2, 29 differences between them of over 0.2 eV (0.87 on average) were 58% off, and 86% had the right sign. So rev-vdW-DF2 missed our pass mark (0.2 eV and 25%, with differences under 50% off and 85% right in sign). RPBE met it. Trends between faces are barely tested. No measured case had a halogen, a precursor or a large ligand, or was on Mo or a silicide.", "A random 162 steps were searched again on PET-MAD alone, about three times as hard and from another seed. In rev-vdW-DF2 its top was over 0.1 eV lower (about 14% of a typical barrier) in 24, and that much higher in 11. Only 10 of the lower ones were converged saddles that lead to the products, and those were at most 0.5 eV lower.", "As a test of the program alone, VASP made r²SCAN+rVV10 single points on the same structures for 1099 steps of smaller fragments without spin. Its barriers differed from our DFT code's by a mean 0.004 eV (0.6% of their mean size), and by at most 0.03."], "outcome": "The top is a saddle that was converged on DFT's forces, with a negative curvature along its mode. DFT relaxations from its two sides gave the structures before and after it. Those could stop at 0.05 eV/Å, so either may be a shelf and no true minimum.", "top_above_the_reactants_eV": {"rev-vdW-DF2": 1.18, "r²SCAN+rVV10": 1.19, "optB88-vdW": 1.23, "RPBE": 1.3, "range": "0.12 eV, 10% of their mean size (0.05 eV without RPBE)"}, "top_above_the_free_molecule_eV": {"rev-vdW-DF2": -1.86, "r²SCAN+rVV10": -2.11, "optB88-vdW": -1.73, "RPBE": -1.02, "range": "1.09 eV, 65% of their mean size (0.38 eV without RPBE)", "signs": "agree"}, "reaction_energy_eV": {"rev-vdW-DF2": -0.1, "r²SCAN+rVV10": -0.17, "optB88-vdW": -0.09, "RPBE": -0.13, "range": "0.08 eV, 65% of their mean size (0.08 eV without RPBE)", "signs": "agree"}, "rates": {"about": "By transition-state theory, at kT/h over the highest in free energy of the top and the two sides, with no tunnelling, diffusion or count of equivalent paths. Where two fragments meet, a constant is per site, and is to be multiplied by both coverages. The adsorbate's atoms vibrate harmonically on a rigid slab, with imaginary modes and those under 50 cm⁻¹ raised to that, which understates the entropy of what is loosely bound.", "°C": [200, 300, 400], "forward": {"rev-vdW-DF2_zero_point_change_to_the_top_eV": -0.21, "rev-vdW-DF2_prefactor_over_the_top_at_300_°C_per_s": "7.9e+12", "log10_rate_constant_per_s": {"rev-vdW-DF2": [2.5, 4.4, 5.7], "r²SCAN+rVV10": [2.4, 4.3, 5.6], "optB88-vdW": [2.0, 4.0, 5.4], "RPBE": [1.2, 3.3, 4.8], "range": [1.3, 1.1, 0.9], "range_without_RPBE": [0.5, 0.4, 0.3]}}, "backward": {"rev-vdW-DF2_zero_point_change_to_the_top_eV": -0.05, "rev-vdW-DF2_prefactor_over_the_top_at_300_°C_per_s": "6.0e+12", "log10_rate_constant_per_s": {"rev-vdW-DF2": [-0.3, 2.0, 3.7], "r²SCAN+rVV10": [-1.2, 1.3, 3.0], "optB88-vdW": [-0.7, 1.7, 3.4], "RPBE": [-1.9, 0.7, 2.5], "range": [1.6, 1.3, 1.2], "range_without_RPBE": [0.9, 0.7, 0.7]}}, "from_the_gas": {"about": "Of an ideal gas that is trapped at every collision, and then either leaves or takes this step, on 15 sites a nm².", "collisions_per_site_and_s_at_10_Pa": [15000.0, 13000.0, 12000.0], "log10_chance_per_collision": {"rev-vdW-DF2": [0.0, 0.0, 0.0], "r²SCAN+rVV10": [0.0, 0.0, 0.0], "optB88-vdW": [0.0, 0.0, 0.0], "RPBE": [0.0, 0.0, 0.0], "range": [0.0, 0.0, 0.0], "range_without_RPBE": [0.0, 0.0, 0.0]}}}, "in_rev-vdW-DF2": {"apart": {"NHNH*": "N to 1 Ir (×2)", "H*": "H to 2 Ir", "NHN*": "N to 1 Ir (×2)"}, "along_the_path": {"before": {"eV_against_the_top_on_the_structures_mesh": -1.16, "parting_N3–H4_Å": 1.03, "bonded": "N to 1 Ir (×2)"}, "top": {"eV_against_the_top_on_the_structures_mesh": 0.0, "parting_N3–H4_Å": 1.37, "bonded": "N to 1 Ir (×2); H to 1 Ir"}, "after": {"eV_against_the_top_on_the_structures_mesh": -0.91, "parting_N3–H4_Å": 2.58, "bonded": "N to 1 Ir (×2); H to 2 Ir"}}, "at_the_top": {"bonds_to_the_slab_Å": {"N1–Ir(s)": [1.98], "N3–Ir(s)": [2.01], "H4–Ir(s)": [1.86]}, "own_bonds_Å": {"N1–H2": 1.03, "N1–N3": 1.3}, "bader_charge_e": -0.33, "bader_charges_e": {"N1": -0.53, "H2": 0.4, "N3": -0.4, "H4": 0.19}, "work_function_eV": {"clean": 5.53, "with_it": 5.3}, "d_band_centre_of_the_bonded_atoms_when_clean_eV": -2.01, "largest_move_of_a_slab_atom_Å": 0.09, "wavenumbers_cm-1": "1261i 137 260 319 468 478 593 914 1004 1203 1275 3289", "structure_Å": "N1 0.00 0.00 1.56; H2 0.06 0.85 2.15; N3 1.10 -0.70 1.47; H4 1.98 -0.17 0.57; Ir(s) -1.26 -0.26 0.06; Ir(s) 0.83 -2.07 0.03; Ir(s) 2.31 -0.23 -1.26"}}, "notes": ["No barrier was sought between the gas and its adsorbed state."], "run_times": ["a search for a fragment's poses with the learned potential PET-MAD (76 atoms): 120 s on 16 vCPUs (AMD EPYC).", "a search for a step's saddles with the learned potential PET-MAD (76 atoms): 844 s on 16 vCPUs (Intel Xeon).", "rev-vdW-DF2 search for a saddle and its ends in our DFT code, with the learned potential PET-MAD choosing the steps (76 atoms): 768 s on 16 vCPUs (AMD EPYC).", "rev-vdW-DF2 relaxation of a slab in our DFT code (72 atoms): 37 s on 16 vCPUs (AMD EPYC).", "rev-vdW-DF2 single point on a slab in our DFT code, with a search for lower electronic states, 3 runs (72 to 76 atoms): 23 to 499 s each on 16 vCPUs (AMD EPYC).", "r²SCAN+rVV10 single point on a slab in our DFT code, with a search for lower electronic states, 2 runs (72 to 76 atoms): 120 to 176 s each on 16 vCPUs (AMD EPYC).", "optB88-vdW single point on a slab in our DFT code, with a search for lower electronic states, 2 runs (72 to 76 atoms): 38 to 48 s each on 16 vCPUs (AMD EPYC).", "RPBE single point on a slab in our DFT code, with a search for lower electronic states, 2 runs (72 to 76 atoms): 37 to 51 s each on 16 vCPUs (AMD EPYC).", "searches for saddles and their ends with a learned potential, and not DFT (76 atoms): 19 s on one shared H100.", "rev-vdW-DF2 force constants of an adsorbate by finite differences in our DFT code (76 atoms): 667 s on 16 vCPUs (AMD EPYC)."]}